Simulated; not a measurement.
{"formula": "Ti2ZnIn", "space_group": "I4/mmm", "property": "orbital make-up of the electronic states", "method": {"name": "r²SCAN, with Löwdin's projections of the states", "program": "our DFT code", "known_error": "In our tests on 61 crystals, our DFT code and VASP agreed within 0.05 eV on a centre and 1 point on a share nine times in ten, but another choice of orbitals often changes a share by 10 to 60% of itself, and typically moves a centre by 0.1 eV, or by 0.3 for an early metal's d and 0.7 for a metal's p."}, "notes": ["Our DFT code projects the states on free atoms' orbitals, made orthogonal by Löwdin's method, and our own script averages over energy, so counts and shares are approximate.", "A shell's centre is the mean energy of the middle 80% of its filled states, over all its element's atoms, and its marks are the means around their 10% and 90% points. Its count includes its share of the bonds, so a formally empty shell has one too.", "In our tests against measurement (in arXiv:1505.05245 and arXiv:2007.11150), r²SCAN put the d states of Zn and Cd 1.6 to 3.2 eV too high.", "Energies are from the Fermi level, and states are counted down to −17 eV. A shell may have gaps between its marks, so its centre is a mean and needn't be a level. Weight in a distant band can pull a mark far out, and the centre too.", "Densities of states are of both spins, and are converged to about 5%, except beside narrow peaks and in dips. Those at the Fermi level are averaged over about 0.1 eV, so beside a steep edge they take in its tail.", "The rest of the states lies in shells that aren't named, such as most elements' outer s, or in no orbital, as between the atoms. Most metals' empty p shells aren't projected on, so their neighbours' counts and shares take in part of that weight.", "These states are calculated without spin–orbit coupling, which would split In 5p.", "The remaining notes are on the crystal's structure and ground state.", "r²SCAN can give a metal moments that are too large, or that the real one lacks, and can choose the wrong order."], "structure": {"cell": {"a": 4.033, "c": 8.524}, "sites": [["Ti", "4d", 0, 0.5, 0.25], ["Zn", "2a", 0, 0, 0], ["In", "2b", 0, 0, 0.5]], "relaxed_in": "r²SCAN", "starting_structure": "a calculated one from the Alexandria database"}, "values": {"filled_shells": {"Ti 3d": {"electrons_per_atom": 3.0, "centre_eV": -1.55, "lower_mark_eV": -3.9, "upper_mark_eV": -0.4}, "Zn 3d": {"electrons_per_atom": 9.9, "centre_eV": -7.32, "lower_mark_eV": -7.5, "upper_mark_eV": -7.2}, "In 5s": {"electrons_per_atom": 1.3, "centre_eV": -6.38, "lower_mark_eV": -8.5, "upper_mark_eV": -3.3}, "In 5p": {"electrons_per_atom": 3.0, "centre_eV": -2.87, "lower_mark_eV": -6.3, "upper_mark_eV": -0.9}}, "states_at_the_fermi_level_per_eV_per_atom": 0.27, "mean_states_per_eV_per_atom_in_ranges_from_the_fermi_level": {"−1.5 to 0 eV": 0.72, "−0.3 to 0 eV": 0.34, "0 to 0.3 eV": 0.26, "0 to 1.5 eV": 0.83}, "shares_at_the_fermi_level_percent": {"Ti 3d": 77, "In 5p": 14, "Zn 3d": 1, "the rest": 8}, "states_at_the_fermi_level_per_eV_per_atom_of_its_element": {"Ti 3d": 0.41, "Zn 3d": 0.009, "In 5s": 0.003, "In 5p": 0.15}}, "ground_state": {"method": "r²SCAN", "program": "our DFT code", "energy_above_hull_meV_per_atom": 0, "magnetic_order": "antiferromagnetic"}, "notes_on_the_results": {"notes": ["Within 1.5 eV of the Fermi level the density of states, per eV and atom and averaged over about 0.1 eV, is highest (1.39) at the upper end of that range. Within 1.5 eV of the Fermi level it is lowest (0.26) at +0.15 eV."]}, "run_times": {"this_property": ["Our DFT code, r²SCAN single point with density of states (8 atoms, 324 k-points, 2,048-point k-mesh for the density of states, spin-polarised): 19 s on 16 vCPUs (AMD EPYC)."]}}